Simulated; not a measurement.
{"formula": "MgCo2O4", "space_group": "Fd-3m", "property": "infrared spectrum", "method": {"name": "r²SCAN+U (U = 2.3 eV on Co), from the harmonic vibrations at Γ and the Born charges", "program": "dft", "known_error": "In our tests of r²SCAN on 200 measured infrared and Raman lines of 41 crystals, half of the frequencies were within 1.6% and nine in ten within 7%, soft ones worst, but no intensity was compared with a measurement."}, "notes": ["By symmetry, the optical modes are A1g + Eg + 3T2g, seen in Raman spectra alone; 4T1u, seen in infrared spectra alone; and 2A2u + 2Eu + T1g + 2T2u, seen in neither.", "Only a few kinds of bond are examined in naming a mode's motion, so it may also stretch others.", "The lines are at their harmonic, transverse frequencies. Stability away from Γ wasn't calculated. Intensities are areas, averaged over directions and for a mole of the formula as it's written. A relative one has the largest as 100, and is null where symmetry forbids the line. Only the main shares of the kinetic energy are given.", "The remaining notes are on the crystal's structure and ground state.", "In a compound of low-spin Fe, Co or Ni without moments, the gap in r²SCAN+U can be too wide as well as too narrow."], "values": {"infrared_active_lines": 4, "strongest_line_cm-1": 553, "its_intensity_km_per_mol": 2087, "total_intensity_km_per_mol": 3522, "highest_polar_longitudinal_frequency_cm-1": 748, "lines": [{"frequency_cm-1": 242, "symmetry": "T2u", "relative_intensity": null, "raman_active": false, "kinetic_energy": "Co 74%, O 26%"}, {"frequency_cm-1": 283, "symmetry": "T1u", "relative_intensity": 7, "raman_active": false, "kinetic_energy": "Mg 46%, Co 38%, O 17%"}, {"frequency_cm-1": 309, "symmetry": "T2g", "relative_intensity": null, "raman_active": true, "kinetic_energy": "Mg 76%, O 24%"}, {"frequency_cm-1": 373, "symmetry": "Eu", "relative_intensity": null, "raman_active": false, "kinetic_energy": "Co 97%"}, {"frequency_cm-1": 435, "symmetry": "T1u", "relative_intensity": 19, "raman_active": false, "kinetic_energy": "Co 64%, Mg 35%"}, {"frequency_cm-1": 459, "symmetry": "T1g", "relative_intensity": null, "raman_active": false, "kinetic_energy": "O 100%", "motion": "stretches Co–O"}, {"frequency_cm-1": 481, "symmetry": "A2u", "relative_intensity": null, "raman_active": false, "kinetic_energy": "Co 100%"}, {"frequency_cm-1": 495, "symmetry": "Eg", "relative_intensity": null, "raman_active": true, "kinetic_energy": "O 100%", "motion": "stretches Co–O"}, {"frequency_cm-1": 524, "symmetry": "Eu", "relative_intensity": null, "raman_active": false, "kinetic_energy": "O 97%", "motion": "stretches Co–O"}, {"frequency_cm-1": 527, "symmetry": "T2u", "relative_intensity": null, "raman_active": false, "kinetic_energy": "O 74%, Co 26%", "motion": "stretches Co–O"}, {"frequency_cm-1": 553, "symmetry": "T1u", "relative_intensity": 100, "raman_active": false, "kinetic_energy": "O 71%, Co 29%", "motion": "stretches Co–O"}, {"frequency_cm-1": 564, "symmetry": "T2g", "relative_intensity": null, "raman_active": true, "kinetic_energy": "O 89%", "motion": "stretches Co–O"}, {"frequency_cm-1": 657, "symmetry": "T2g", "relative_intensity": null, "raman_active": true, "kinetic_energy": "O 87%", "motion": "stretches Mg–O and Co–O"}, {"frequency_cm-1": 683, "symmetry": "A2u", "relative_intensity": null, "raman_active": false, "kinetic_energy": "O 100%"}, {"frequency_cm-1": 691, "symmetry": "T1u", "relative_intensity": 43, "raman_active": false, "kinetic_energy": "O 81%", "motion": "stretches Co–O and Mg–O"}, {"frequency_cm-1": 727, "symmetry": "A1g", "relative_intensity": null, "raman_active": true, "kinetic_energy": "O 100%"}]}, "structure": {"origin_choice": 2, "cell": {"a": 8.088}, "sites": [["Mg", "8a", 0.125, 0.125, 0.125], ["Co", "16d", 0.5, 0.5, 0.5], ["O", "32e", 0.2637, 0.2637, 0.2637]], "relaxed_in": "r²SCAN+U (U = 2.3 eV on Co)", "starting_structure": "a calculated one from the Materials Project"}, "ground_state": {"method": "r²SCAN+U", "program": "dft", "energy_above_hull_meV_per_atom": 0, "magnetic_order": "none"}, "notes_on_the_results": {"notes": ["The Born charges, as means over directions and each element's atoms, are 2.22 for Mg, 2.37 for Co and −1.74 for O. A line's dipole needn't follow from the mean Born charges, since their principal values run from 1.61 to 3.88 for Co. A flat surface's strongest phonon polariton, at which the permittivity is −1, lies at 735 cm⁻¹, and most of its motion is that of lines of higher frequency than the one at 553 cm⁻¹."]}, "run_times": {"this_property": ["r²SCAN+U DFPT Γ-point phonons, permittivity and Born charges with their ground state (14 atoms, 5×5×5 k-mesh, further k-points of its own for the field's response): 27 s on 16 vCPUs (AMD EPYC)."]}}